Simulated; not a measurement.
{"formula": "RbNa2BO3", "space_group": "Pmmn", "property": "orbital make-up of the electronic states", "method": {"name": "r²SCAN, with Löwdin's projections of the states", "program": "our DFT code", "known_error": "In our tests on 61 crystals, our DFT code and VASP agreed within 0.05 eV on a centre and 1 point on a share nine times in ten, but another choice of orbitals often changes a share by 10 to 60% of itself, and typically moves a centre by 0.1 eV, or by 0.3 for an early metal's d and 0.7 for a metal's p."}, "notes": ["Our DFT code projects the states on free atoms' orbitals, made orthogonal by Löwdin's method, and our own script averages over energy, so counts and shares are approximate.", "A shell's centre is the mean energy of the middle 80% of its filled states, over all its element's atoms, and its marks are the means around their 10% and 90% points. Its count includes its share of the bonds, so a formally empty shell has one too.", "What a shell has below the lowest energy that is counted, as in the 2s bands of N, O and F, is left out, so its count can be short.", "Energies are from the valence-band top, and states are counted down to −12 eV, or −17 for Rb 4p. A shell may have gaps between its marks, so its centre is a mean and needn't be a level. Weight in a distant band can pull a mark far out, and the centre too.", "The shares of the highest filled and the lowest empty state are means over any states that are degenerate with them. Those within 0.3 eV can differ, since a flatter band nearby can outweigh that state.", "These states are calculated without spin–orbit coupling, which would split Rb 4p.", "The remaining notes are on the crystal's structure and ground state.", "The gap in r²SCAN is typically 20 to 30% too narrow, by our tests."], "caution": "Some of these results are doubtful; see the notes after them.", "values": {"filled_shells": {"Rb 4p": {"electrons_per_atom": 5.9, "centre_eV": -10.4, "lower_mark_eV": -10.5, "upper_mark_eV": -10.2}, "B 2p": {"electrons_per_atom": 1.1, "centre_eV": -4.03, "lower_mark_eV": -5.0, "upper_mark_eV": -3.7}, "O 2p": {"electrons_per_atom": 5.2, "centre_eV": -2.38, "lower_mark_eV": -4.9, "upper_mark_eV": -0.6}}, "shares_within_0.3_eV_of_the_valence_band_top_percent": {"O 2p": 98, "the rest": 2}, "shares_within_0.3_eV_of_the_conduction_band_bottom_percent": {"O 2p": 2, "the rest": 98}, "shares_of_the_highest_filled_state_percent": {"O 2p": 99, "the rest": 1}, "shares_of_the_lowest_empty_state_percent": {"the rest": 100}}, "structure": {"origin_choice": 2, "cell": {"a": 5.668, "b": 6.084, "c": 5.526}, "sites": [["Rb", "2a", 0.25, 0.25, 0.1104], ["Na", "4e", 0.25, 0.5187, 0.6343], ["B", "2b", 0.25, 0.75, 0.2133], ["O", "2b", 0.25, 0.75, 0.9639], ["O", "4f", 0.5398, 0.25, 0.655]], "relaxed_in": "r²SCAN", "starting_structure": "a measured one from the Crystallography Open Database"}, "ground_state": {"method": "r²SCAN", "program": "our DFT code", "energy_above_hull_meV_per_atom": 0, "magnetic_order": "none"}, "notes_on_the_results": {"notes": ["The highest energy at which Rb 4p holds most of the states is −10.10 eV, and the next band begins 4.30 eV above that.", "The rest of the states lies in shells that aren't named, such as most elements' outer s, or in no orbital, as between the atoms. At the conduction-band bottom it is so large that the named shells are a poor description. Most metals' empty p shells aren't projected on, so their neighbours' counts and shares take in part of that weight."]}, "run_times": {"this_property": ["Our DFT code, r²SCAN single point with density of states (14 atoms, 100 k-points, 900-point k-mesh for the density of states): 13 s on 16 vCPUs (AMD EPYC)."]}}